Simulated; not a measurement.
{"material": "amorphous Nb₅₂Ge₂₄Ti₂₄ oxide", "family": "optical oxide films and glasses", "design": {"base": "Nb", "second": "Ti", "second_percent": 24, "third": "Ge", "third_percent": 24, "fourth": null, "fourth_percent": 0}, "nominal_atomic_percent": {"Ge": 7.36, "Nb": 15.95, "O": 69.33, "Ti": 7.36}, "method": "One cell of this glass, which learned potentials quenched from the melt and DFT then relaxed. One cell's values scatter about the glass's. Springs kept the hot anions from pairing. So fast a quench leaves more disorder than a real glass has, and the composition may really crystallise or unmix. VASP then calculated the cells in r²SCAN+rVV10 at one k-point, without spin. A cell counts as relaxed if no force is over 0.15 eV/Å. A learned potential proposes how the ions follow a strain or a field, and directions in which it slides are pinned. That can leave one cell's modulus a fifth too high. The moduli are Voigt's averages, an upper bound. Neighbours are counted within 1.32 times the cation's usual distance to its three nearest anions, and their means are over the cations. The mean bond length averages each kind of bond's median. The formation energy is from the elements' crystals and molecules, whose runs had their own cutoff and k-meshes, with no correction. The electrons' responses are plain r²SCAN's. The spectrum is of independent electrons on a finer mesh, with the empty bands raised by HSE06's shift. Tauc's line is fitted where α is 30,000 to 200,000 per cm, and no gap is given where it ends well below the cells' lowest transitions. The index is at 633 nm, from ε∞ in a finite field, with that spectrum's dispersion.", "check_against_measurements": {"summary": "Against measurements on dense films and bulk glasses of oxides and oxynitrides, this method's mean error, and its root-mean-square error in a change, were: density 1% low and 5% (45 cases); Young's modulus 18% low and 21% (29 cases); index 1% high and 3% (34 cases); dielectric constant κ 3% low and 37% (76 cases); Tauc gap 13% low and 23% (31 cases, and 1 with no value). Over amorphous materials of all sorts, they were 1% high and 2% for 50 bond lengths, and 1% high and 13% for 53 coordination numbers. No formation energy or thermal conductivity was compared.", "properties": {"density": {"bar": "met", "least_change_taken_as_resolved": "12%"}, "Young's modulus": {"bar": "missed, with an error in a change of 21% (23% among films), against a bar of 11% and 64% for predicting no change", "least_change_taken_as_resolved": "26%"}, "refractive index": {"bar": "missed, with an error in a change of 4.1% among films, against a bar of 3.5% and 19% for predicting no change", "least_change_taken_as_resolved": "7%"}, "dielectric constant κ": {"bar": "missed, with an error in a change of 37% (45% among films), against a bar of 15% and 90% for predicting no change", "least_change_taken_as_resolved": "57%"}, "Tauc gap": {"bar": "missed, with an error in a change of 23%, against a bar of 9% and 39% for predicting no change", "least_change_taken_as_resolved": "26%"}, "mean bond length": {"bar": "missed, with an error in a change of 2.7% among films, against a bar of 2% and 22% for predicting no change", "least_change_taken_as_resolved": "4%"}, "mean coordination number": {"bar": "missed, with an error in a change of 13% (15% among films), against a bar of 10% and 69% for predicting no change", "least_change_taken_as_resolved": "17%"}}}, "atoms_in_the_cell": {"Ge": 8, "Nb": 16, "O": 70, "Ti": 7}, "density_g_per_cm3": 4.055, "youngs_modulus_gpa": 71.068, "mean_coordination": 5.097, "mean_bond_length_angstrom": 1.896, "formation_energy_ev_per_atom": -2.644, "static_dielectric_constant": 14.94, "refractive_index": 2.045, "tauc_gap_ev": 4.224, "bulk_modulus_gpa": 49.558, "shear_modulus_gpa": 28.18, "electronic_dielectric_constant": 3.99, "hse06_gap_between_levels_at_gamma_ev": 4.366, "failures": [], "structure_from_the_learned_potential": {"cubic_cell_side_angstrom": 11.304, "positions_angstrom": {"Ge": [[8.478, 1.443, 0.45], [8.611, 8.772, 7.08], [10.033, 11.277, 6.233], [10.075, 4.824, 6.659], [2.091, 5.35, 10.286], [4.549, 0.697, 6.909], [4.229, 7.117, 0.109], [5.719, 9.126, 6.148]], "Nb": [[3.934, 5.295, 5.331], [1.692, 6.618, 7.03], [1.5, 9.025, 4.781], [8.462, 2.434, 7.41], [3.557, 2.413, 0.045], [9.328, 8.833, 10.547], [6.812, 5.987, 7.165], [10.898, 5.981, 1.397], [7.339, 7.345, 1.134], [7.902, 4.35, 2.212], [1.802, 2.578, 8.407], [7.493, 4.378, 10.231], [4.942, 2.401, 3.483], [4.623, 8.298, 2.947], [0.168, 0.565, 10.902], [3.234, 10.383, 0.198]], "O": [[9.29, 0.315, 4.707], [7.03, 5.414, 0.531], [2.23, 1.042, 11.228], [10.063, 10.518, 10.7], [4.032, 2.004, 1.924], [9.151, 0.681, 7.593], [1.685, 1.497, 3.903], [7.665, 2.216, 5.847], [7.778, 3.068, 0.561], [4.154, 1.384, 5.362], [7.907, 6.096, 2.733], [3.83, 3.746, 4.322], [10.27, 3.145, 7.196], [4.49, 6.684, 4.36], [2.525, 3.888, 0.16], [6.072, 3.696, 2.822], [2.648, 8.429, 3.527], [3.178, 9.859, 9.354], [11.045, 8.081, 10.265], [9.689, 4.589, 1.409], [2.282, 10.537, 5.63], [5.142, 9.282, 4.538], [5.748, 1.161, 8.035], [11.242, 5.867, 7.402], [5.394, 2.833, 10.788], [6.523, 5.534, 8.927], [5.727, 7.567, 6.934], [0.964, 9.453, 8.25], [8.537, 8.735, 8.846], [1.346, 4.255, 9.124], [0.075, 0.883, 1.473], [2.932, 8.331, 11.195], [1.239, 10.139, 11.023], [3.278, 5.607, 7.178], [10.299, 5.042, 4.949], [10.909, 7.162, 2.865], [7.873, 9.075, 0.428], [2.469, 10.827, 1.935], [4.193, 6.773, 1.825], [5.722, 4.897, 6.133], [4.646, 10.21, 7.033], [5.88, 7.593, 11.144], [0.677, 4.971, 2.67], [8.506, 0.811, 2.061], [8.593, 3.137, 3.476], [0.508, 7.547, 5.448], [8.364, 7.122, 6.619], [2.609, 8.281, 6.629], [10.069, 9.544, 6.509], [1.841, 6.88, 9.013], [4.592, 0.337, 10.825], [0.351, 10.111, 3.769], [7.366, 0.583, 10.693], [9.291, 7.144, 0.539], [7.435, 2.752, 9.048], [7.327, 9.771, 6.401], [6.498, 8.152, 2.593], [1.94, 5.616, 5.184], [0.287, 0.722, 6.246], [3.797, 5.8, 10.366], [9.078, 4.897, 9.884], [3.392, 2.536, 9.282], [6.318, 1.143, 3.738], [2.848, 0.67, 7.552], [4.458, 9.528, 1.491], [1.95, 2.863, 6.559], [8.337, 4.666, 7.041], [0.629, 1.323, 9.187], [0.971, 6.07, 0.117], [9.939, 1.739, 10.853]], "Ti": [[5.946, 1.325, 9.896], [1.403, 8.598, 9.826], [1.078, 0.199, 2.781], [1.937, 1.211, 5.655], [8.156, 1.387, 3.785], [2.596, 9.983, 7.662], [0.333, 5.937, 4.142]]}}, "structure_relaxed_by_dft": {"cubic_cell_side_angstrom": 11.299, "positions_angstrom": {"Ge": [[8.486, 1.43, 0.446], [8.611, 8.772, 7.079], [10.044, 11.286, 6.232], [10.065, 4.818, 6.652], [2.082, 5.362, 10.255], [4.562, 0.696, 6.905], [4.225, 7.118, 0.102], [5.713, 9.113, 6.15]], "Nb": [[3.936, 5.277, 5.339], [1.684, 6.625, 7.021], [1.482, 9.032, 4.777], [8.45, 2.429, 7.415], [3.551, 2.428, 0.043], [9.317, 8.844, 10.561], [6.805, 5.982, 7.185], [10.883, 5.984, 1.38], [7.338, 7.338, 1.15], [7.914, 4.338, 2.214], [1.795, 2.574, 8.39], [7.488, 4.38, 10.228], [4.945, 2.393, 3.479], [4.591, 8.279, 2.961], [0.172, 0.575, 10.903], [3.238, 10.377, 0.204]], "O": [[9.317, 0.34, 4.697], [7.029, 5.409, 0.549], [2.228, 1.05, 11.23], [10.043, 10.525, 10.765], [4.044, 1.998, 1.91], [9.162, 0.683, 7.6], [1.721, 1.514, 3.886], [7.668, 2.203, 5.845], [7.787, 3.062, 0.57], [4.16, 1.363, 5.348], [7.958, 6.095, 2.728], [3.831, 3.731, 4.326], [10.269, 3.133, 7.184], [4.49, 6.675, 4.365], [2.504, 3.893, 0.144], [6.081, 3.693, 2.834], [2.624, 8.43, 3.519], [3.162, 9.876, 9.347], [11.029, 8.095, 10.262], [9.699, 4.57, 1.393], [2.295, 10.534, 5.634], [5.111, 9.276, 4.545], [5.766, 1.183, 8.019], [11.238, 5.86, 7.4], [5.397, 2.824, 10.786], [6.508, 5.547, 8.948], [5.716, 7.558, 6.951], [0.962, 9.433, 8.217], [8.537, 8.762, 8.848], [1.326, 4.245, 9.109], [0.068, 0.91, 1.473], [2.928, 8.34, 11.171], [1.225, 10.135, 11.016], [3.255, 5.588, 7.182], [10.292, 5.05, 4.94], [10.929, 7.162, 2.864], [7.874, 9.072, 0.471], [2.438, 10.828, 1.926], [4.134, 6.77, 1.82], [5.713, 4.887, 6.151], [4.652, 10.204, 7.049], [5.882, 7.598, 11.155], [0.67, 4.955, 2.648], [8.519, 0.795, 2.057], [8.616, 3.126, 3.475], [0.51, 7.546, 5.451], [8.368, 7.108, 6.636], [2.623, 8.277, 6.612], [10.072, 9.543, 6.494], [1.831, 6.879, 9.013], [4.584, 0.334, 10.8], [0.339, 10.121, 3.769], [7.363, 0.567, 10.694], [9.293, 7.138, 0.536], [7.433, 2.747, 9.071], [7.325, 9.766, 6.386], [6.462, 8.101, 2.614], [1.946, 5.627, 5.17], [0.309, 0.728, 6.246], [3.8, 5.798, 10.349], [9.077, 4.9, 9.875], [3.382, 2.536, 9.283], [6.318, 1.131, 3.737], [2.86, 0.68, 7.549], [4.435, 9.527, 1.5], [1.976, 2.864, 6.542], [8.324, 4.653, 7.043], [0.646, 1.297, 9.175], [0.966, 6.075, 0.11], [9.938, 1.751, 10.82]], "Ti": [[5.944, 1.316, 9.895], [1.39, 8.611, 9.817], [1.065, 0.223, 2.786], [1.955, 1.216, 5.634], [8.153, 1.382, 3.78], [2.601, 9.981, 7.648], [0.349, 5.926, 4.118]]}}, "run_times": ["melt and quench on the learned potential PET-MAD-S 1.6 (with VASP's single points, to correct its pressure), 6 runs (98 to 104 atoms): 6,777 to 8,440 s each on 4 vCPUs (AMD EPYC).", "r²SCAN+rVV10 relaxation in VASP, 6 runs (98 to 104 atoms): 574 to 2,144 s each on 16 vCPUs (AMD EPYC, Intel Xeon).", "r²SCAN response to a field in VASP, 4 runs (98 to 101 atoms): 3,255 to 4,077 s each on 16 vCPUs (AMD EPYC, Intel Xeon).", "r²SCAN+rVV10 force constants in VASP, 4 runs (98 to 101 atoms): 1,203 to 2,041 s each on 16 vCPUs (AMD EPYC).", "r²SCAN+rVV10 elastic constants in VASP, 6 runs (98 to 104 atoms): 1,847 to 3,117 s each on 16 vCPUs (AMD EPYC, Intel Xeon).", "HSE06 levels in VASP, 4 runs (98 to 101 atoms): 279 to 486 s each on 16 vCPUs (AMD EPYC, Intel Xeon).", "r²SCAN optical spectrum in VASP, 4 runs (98 to 101 atoms): 1,080 to 1,907 s each on 16 vCPUs (AMD EPYC)."]}